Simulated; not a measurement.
{"series": "Capture at the (+1/0) level of defects on a site of Al in θ-Al₂O₃", "what_changes": "the atom that is put in", "about": "These values are gathered from the members' own records, and the series may have further members that aren't given here. A pair of members is compared in the methods that have both. The methods disagree on it if two put it in opposite orders, each by more than any stated margin, and it's otherwise too close to tell if one is within that margin. Signs are counted likewise. A percentage is null where the mean size is within the margin. Agreement between methods doesn't show that they're right.", "quantities": [{"quantity": "the level above the valence band, in eV", "methods_and_checks": ["DFT, in supercells of 120 to 224 sites, with the screened hybrid HSE06, r²SCAN with 1/ε∞ of exact exchange (DD-r²SCAN), the middle-range hybrid HISS and plain r²SCAN. Each has its own band edges and its own curves, along the line between the two charges' minima. A small v is a vacancy. HSE06's levels passed their lab check, missing 55 measured ones, mostly in Si, Ge and GaN, by 0.13 eV on average (10% of the gap), while HISS's and r²SCAN's failed it. HSE06's differences within a host missed by 0.14 eV, nearly their own mean size, its only three in oxides were about 0.4 eV too shallow, and no gate oxide or silicon nitride was checked."], "members": [{"member": "v_Al", "note": "It lies on site 1 of Al's 2 kinds (4 O at a mean 1.77 Å in the crystal). Its own record has further notes. It's outside the gap in r²SCAN.", "HSE06": 0.86, "DD-r²SCAN": 1.69, "HISS": 1.5}, {"member": "Mg_Al", "note": "It lies on site 2 of Al's 2 kinds (6 O at a mean 1.93 Å in the crystal). Its own record has further notes.", "HSE06": 0.19, "DD-r²SCAN": 1.38, "HISS": 0.78}, {"member": "Si_Al", "note": "It lies on site 1 of Al's 2 kinds (4 O at a mean 1.77 Å in the crystal). 0 is never the stable charge.", "HSE06": 6.26, "DD-r²SCAN": 7.5, "HISS": 7.11, "r²SCAN": 5.35}, {"member": "Hf_Al", "note": "It lies on site 2 of Al's 2 kinds (6 O at a mean 1.93 Å in the crystal).", "HSE06": 5.66, "DD-r²SCAN": 6.85, "HISS": 6.45, "r²SCAN": 4.76}]}, {"quantity": "the mean of the two charges' relaxation energies, in eV", "methods_and_checks": ["DFT, in supercells of 120 to 224 sites, with the screened hybrid HSE06, r²SCAN with 1/ε∞ of exact exchange (DD-r²SCAN), the middle-range hybrid HISS and plain r²SCAN. Each has its own band edges and its own curves, along the line between the two charges' minima. A small v is a vacancy. These missed their lab check: 20 in HSE06, mostly in GaN, were too large by 0.17 eV on average (53% of their mean), as an offset and not a factor, though changes within a host were good to 28%."], "members": [{"member": "v_Al", "note": "It lies on site 1 of Al's 2 kinds (4 O at a mean 1.77 Å in the crystal). Its own record has further notes. HSE06's, DD-r²SCAN's and HISS's rest on an extended curve."}, {"member": "Mg_Al", "note": "It lies on site 2 of Al's 2 kinds (6 O at a mean 1.93 Å in the crystal). Its own record has further notes. HSE06's, DD-r²SCAN's and HISS's rest on an extended curve.", "HSE06": 1.08, "DD-r²SCAN": 1.56, "HISS": 1.54}, {"member": "Si_Al", "note": "It lies on site 1 of Al's 2 kinds (4 O at a mean 1.77 Å in the crystal). 0 is never the stable charge. HSE06's, DD-r²SCAN's, HISS's and r²SCAN's rest on an extended curve.", "DD-r²SCAN": 2.76, "HISS": 2.79, "r²SCAN": 2.6}, {"member": "Hf_Al", "note": "It lies on site 2 of Al's 2 kinds (6 O at a mean 1.93 Å in the crystal). HSE06's and r²SCAN's rest on an extended curve.", "HSE06": 1.55, "DD-r²SCAN": 1.54, "HISS": 1.48, "r²SCAN": 1.55}]}, {"quantity": "the classical barrier to capturing an electron, in eV, where the level is in the gap and the curves give one under 2.5", "methods_and_checks": ["DFT, in supercells of 120 to 224 sites, with the screened hybrid HSE06, r²SCAN with 1/ε∞ of exact exchange (DD-r²SCAN), the middle-range hybrid HISS and plain r²SCAN. Each has its own band edges and its own curves, along the line between the two charges' minima. A small v is a vacancy. These missed their lab check: half of 16 in HSE06 were 0.12 to 2.3 eV where the measured activation energy is under 0.09, so a high one doesn't show that the real capture is slow."], "members": [{"member": "v_Al", "note": "It lies on site 1 of Al's 2 kinds (4 O at a mean 1.77 Å in the crystal). Its own record has further notes. HSE06's rests on an extended curve.", "HSE06": 0.06}, {"member": "Mg_Al", "note": "It lies on site 2 of Al's 2 kinds (6 O at a mean 1.93 Å in the crystal). Its own record has further notes. HSE06's is over 2.5."}, {"member": "Si_Al", "note": "It lies on site 1 of Al's 2 kinds (4 O at a mean 1.77 Å in the crystal). 0 is never the stable charge. HSE06's, DD-r²SCAN's, HISS's and r²SCAN's rest on an extended curve."}, {"member": "Hf_Al", "note": "It lies on site 2 of Al's 2 kinds (6 O at a mean 1.93 Å in the crystal). HSE06's and r²SCAN's rest on an extended curve.", "HSE06": 0.04, "DD-r²SCAN": 0.05, "HISS": 0.0, "r²SCAN": 0.07}]}, {"quantity": "the classical barrier to capturing a hole, in eV, where the level is in the gap and the curves give one under 2.5", "methods_and_checks": ["DFT, in supercells of 120 to 224 sites, with the screened hybrid HSE06, r²SCAN with 1/ε∞ of exact exchange (DD-r²SCAN), the middle-range hybrid HISS and plain r²SCAN. Each has its own band edges and its own curves, along the line between the two charges' minima. A small v is a vacancy. These missed their lab check: half of 16 in HSE06 were 0.12 to 2.3 eV where the measured activation energy is under 0.09, so a high one doesn't show that the real capture is slow."], "members": [{"member": "v_Al", "note": "It lies on site 1 of Al's 2 kinds (4 O at a mean 1.77 Å in the crystal). Its own record has further notes. HSE06's rests on an extended curve."}, {"member": "Mg_Al", "note": "It lies on site 2 of Al's 2 kinds (6 O at a mean 1.93 Å in the crystal). Its own record has further notes. HSE06's, DD-r²SCAN's and HISS's rest on an extended curve.", "DD-r²SCAN": 0.0, "HISS": 0.09}, {"member": "Si_Al", "note": "It lies on site 1 of Al's 2 kinds (4 O at a mean 1.77 Å in the crystal). 0 is never the stable charge."}, {"member": "Hf_Al", "note": "It lies on site 2 of Al's 2 kinds (6 O at a mean 1.93 Å in the crystal)."}]}]}